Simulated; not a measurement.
{"material": "amorphous SiO₂/largely crystalline HfO₂ with an oxide layer of 75% Nb and 25% Ge", "family": "dipole layers between amorphous silica and largely crystalline hafnia", "design": {"dopant": "Ge", "codopant": "Nb", "share": 75}, "added_cations_1e14_per_cm2": {"Ge": 1.81, "Nb": 5.44}, "method": "Learned potentials made this structure. NEP89 quenched the two films, and PET-MAD relaxed them, and then, with every mass set to 25 u, melted the middle of the stack at 5000 K, held it at 3200 K for 4.5 ps, cooled it to 1400 K in 9 ps and then to 100 K, and relaxed it. r²SCAN at 500 eV (PAW, Γ point, dipole correction) then relaxed it for up to 12 steps, towards 0.12 eV/Å. Atoms tagged 0 stayed where the potentials put them, and those tagged 2 moved as one body. The undoped stacks' and crystalline oxides' values were calculated beforehand in the DFT code, with the same PAW files. A threshold shift is the vacuum step of a blank, which is the same stack with a layer of HfO₂, less this stack's.", "check_against_measurements": "This method missed its check: for six elements, differences between mean shifts were 0.32 V off, where 0.25 was allowed and predicting no change gives 0.44. That supports a large change's direction, and not its size. The other quantities are unchecked. No measured shift was compared for Ge. No measured shift was compared for Nb.", "limits": "There is no silicon channel, gate metal or fixed charge, and the layer was put at the interface by hand. The potentials have no explicit long-range electrostatics. PET-MAD's energies favour large dipoles more than r²SCAN's do, so it probably exaggerates differences between layers. The slab's free faces can set its gap. The melt's height is fixed by an assumed volume for each oxide, which the added thickness mostly repeats.", "note": "This is one small glass. Its step scatters from glass to glass by 0.6 to 1.2 V, depending on the layer, so only the mean of many is a prediction. A state's shares are as the DFT code divides it among the atoms, and another division would give other shares.", "zero_of_the_shifts": "The blank only adds HfO₂ to HfO₂, which should shift nothing, yet its vacuum step lies 0.26 ± 0.05 V from that of the stack with no layer, for an unknown cause. So the zero of these shifts is unsure by about that much, and those from the blank were mostly more negative than the measured ones. This layer's mean shift is negative from the blank and positive from the stack with no layer, so the calculation doesn't show which way it moves a threshold.", "threshold_shift_of_all_cells_V": {"mean": -0.16, "standard_error": 0.061, "cells": 126, "mean_from_the_stack_with_no_layer": 0.1}, "r2SCAN": {"vacuum_step_hafnia_less_silica_eV": -1.566, "slab_gap_eV": 3.352, "highest_filled_state_shares": {"O": 0.96, "Si": 0.02, "Hf": 0.02, "Nb": 0.01, "Ge": 0.0}, "lowest_empty_state_shares": {"O": 0.33, "Si": 0.0, "Hf": 0.07, "Nb": 0.6, "Ge": 0.0}, "threshold_shift_V": -0.225, "largest_force_left_eV_per_angstrom": 0.652, "dopants": {"Ge": {"effective_coordination_number": 4.89, "oxygen_bond_angstrom": 1.815, "share_of_its_oxygens_on_Si": 0.3, "share_of_its_oxygens_on_Hf": 0.6}, "Nb": {"effective_coordination_number": 4.64, "oxygen_bond_angstrom": 1.922, "share_of_its_oxygens_on_Si": 0.26, "share_of_its_oxygens_on_Hf": 0.63}}, "Si_O_Si_bridges": 43, "oxygens_on_one_Si": 10, "O_O_bonds": 0}, "structure_from_the_learned_potentials": {"cell_angstrom": [10.5, 10.5, 30.0], "elements": "O O Si O Si O Si O O O O Si O Si O O Si O O O O O O Si O O O O Si O O O Si Si Si O O Si O O Si O Si O O Si Si O O Si O Si Si O Si Si O O O O O O O O O O O Si O O Si Si Hf O O Hf O Hf Hf O O O O O O Hf O Hf O O O O O Hf Hf O Hf Hf O O Hf Hf O O Hf Hf Hf O O Hf O Hf O O O O O O Hf Hf O O O Hf O Hf O O O O O O O O O O O O Hf O O O Hf Hf Nb Ge O O O O O O O Nb O O O O O O O O O Nb Nb O Nb O Ge Nb O", "tags": "111000110001001010101111110011110111101001001100010100001011100110110101222222112212222211212222122111211211212111222212121211211121111121121121111111111111111111111111111", "positions_angstrom": [[7.311, 1.998, 10.765], [3.7, 5.608, 10.254], [8.157, 5.016, 11.7], [10.055, 2.446, 9.243], [4.059, 4.326, 6.293], [10.076, 6.903, 8.085], [3.39, 6.61, 11.558], [7.928, 4.507, 17.922], [9.13, 8.247, 6.206], [6.52, 6.773, 8.048], [8.006, 0.011, 6.138], [4.678, 9.215, 11.009], [5.602, 4.932, 6.227], [1.937, 6.441, 5.985], [1.636, 6.805, 9.779], [5.473, 0.71, 6.876], [4.684, 5.945, 14.214], [7.048, 4.171, 8.28], [8.222, 6.654, 12.001], [9.766, 10.467, 7.991], [10.149, 8.488, 11.609], [5.754, 8.19, 10.325], [3.418, 8.215, 11.152], [4.049, 1.445, 9.536], [5.231, 2.572, 9.4], [8.244, 7.909, 9.816], [3.003, 5.303, 5.447], [2.064, 6.485, 7.611], [0.674, 9.347, 12.542], [3.199, 10.353, 14.727], [1.387, 4.264, 9.44], [4.622, 6.547, 12.695], [3.913, 1.186, 6.72], [8.56, 8.181, 11.388], [6.679, 3.269, 9.718], [4.944, 9.982, 12.464], [7.833, 4.225, 13.104], [9.46, 9.825, 6.501], [6.91, 4.546, 10.729], [7.665, 1.368, 8.333], [1.809, 9.397, 6.243], [9.211, 0.384, 10.443], [6.841, 5.403, 7.225], [6.835, 9.361, 8.252], [10.237, 9.982, 13.715], [0.207, 3.524, 10.312], [6.793, 7.977, 9.107], [0.389, 10.054, 5.718], [3.007, 0.001, 6.01], [8.095, 0.729, 11.57], [3.948, 2.685, 6.001], [2.589, 5.317, 9.063], [1.074, 7.456, 8.446], [0.328, 6.162, 5.68], [9.141, 1.09, 9.008], [9.542, 6.713, 6.558], [7.198, 3.222, 15.469], [3.537, 4.511, 7.774], [4.57, 10.463, 9.963], [8.657, 1.378, 12.95], [9.544, 4.496, 10.959], [3.166, 1.264, 8.165], [1.465, 8.93, 7.806], [0.838, 2.707, 11.58], [2.095, 6.091, 12.394], [2.218, 7.992, 5.481], [1.438, 0.125, 11.859], [6.623, 3.5, 13.949], [8.254, 5.712, 6.445], [2.983, 1.954, 10.581], [6.946, 0.243, 7.382], [2.046, 1.65, 11.842], [9.789, 8.828, 24.115], [2.786, 2.331, 22.546], [8.034, 4.735, 24.542], [8.038, 0.92, 23.027], [9.784, 2.333, 22.544], [4.536, 0.92, 23.03], [2.426, 9.747, 16.436], [4.218, 1.242, 20.873], [2.786, 7.578, 22.53], [1.037, 9.972, 24.547], [8.235, 6.217, 20.923], [8.04, 9.977, 24.548], [9.788, 5.051, 22.727], [6.288, 8.829, 24.119], [6.286, 10.305, 22.738], [1.039, 6.166, 23.01], [9.407, 8.426, 16.335], [9.851, 6.886, 18.801], [4.534, 9.976, 24.553], [0.892, 6.507, 20.959], [9.792, 7.579, 22.527], [2.788, 3.584, 24.128], [6.287, 3.587, 24.123], [8.035, 2.291, 24.499], [9.819, 2.078, 20.251], [9.786, 3.585, 24.126], [9.789, 10.305, 22.731], [9.752, 3.513, 16.393], [0.376, 7.303, 16.929], [8.99, 5.063, 19.568], [4.539, 2.289, 24.503], [1.153, 1.178, 20.806], [5.844, 8.055, 20.481], [1.038, 0.92, 23.026], [6.314, 2.177, 20.277], [4.534, 5.081, 17.334], [1.037, 7.53, 24.486], [10.012, 8.027, 20.444], [1.038, 4.729, 24.543], [2.731, 4.605, 17.954], [3.056, 6.897, 18.299], [2.841, 2.726, 18.997], [6.287, 5.052, 22.722], [8.04, 7.536, 24.481], [6.283, 2.331, 22.543], [2.789, 5.049, 22.729], [2.72, 7.174, 20.341], [8.038, 6.169, 23.008], [7.733, 9.584, 11.886], [4.539, 4.733, 24.544], [6.015, 7.321, 18.588], [2.787, 8.827, 24.118], [6.401, 2.051, 18.19], [5.53, 0.101, 17.456], [1.033, 2.286, 24.5], [0.699, 0.434, 15.998], [4.465, 8.91, 16.904], [8.035, 0.94, 20.833], [6.289, 7.582, 22.529], [9.64, 9.917, 19.359], [0.019, 3.848, 19.914], [7.548, 10.017, 17.741], [2.681, 4.97, 20.023], [4.975, 3.686, 20.57], [4.541, 7.535, 24.481], [5.93, 2.136, 13.398], [9.695, 10.169, 17.217], [2.787, 10.303, 22.734], [0.969, 9.071, 17.756], [4.604, 6.517, 20.941], [4.538, 6.168, 23.009], [2.755, 10.491, 20.005], [3.204, 3.274, 20.685], [7.837, 10.085, 19.546], [1.717, 8.418, 13.303], [5.402, 6.836, 15.4], [0.466, 5.928, 14.798], [8.691, 1.035, 15.848], [0.462, 2.702, 14.217], [5.405, 4.525, 14.14], [7.956, 3.354, 20.306], [7.99, 2.863, 17.125], [3.095, 1.842, 13.085], [9.224, 1.748, 18.319], [0.993, 5.344, 17.268], [1.954, 7.872, 15.74], [3.148, 5.8, 14.767], [6.041, 10.342, 19.679], [2.267, 3.393, 16.328], [1.445, 8.894, 20.365], [4.002, 8.904, 20.333], [0.757, 4.096, 15.568], [4.541, 0.777, 13.818], [7.867, 8.626, 20.535], [9.9, 1.158, 14.443], [5.41, 0.753, 15.633], [1.848, 6.825, 14.048], [4.792, 6.968, 17.239], [3.354, 0.241, 18.112]]}, "structure_after_r2SCAN": {"cell_angstrom": [10.5, 10.5, 30.0], "elements": "O O Si O Si O Si O O O O Si O Si O O Si O O O O O O Si O O O O Si O O O Si Si Si O O Si O O Si O Si O O Si Si O O Si O Si Si O Si Si O O O O O O O O O O O Si O O Si Si Hf O O Hf O Hf Hf O O O O O O Hf O Hf O O O O O Hf Hf O Hf Hf O O Hf Hf O O Hf Hf Hf O O Hf O Hf O O O O O O Hf Hf O O O Hf O Hf O O O O O O O O O O O O Hf O O O Hf Hf Nb Ge O O O O O O O Nb O O O O O O O O O Nb Nb O Nb O Ge Nb O", "tags": "111000110001001010101111110011110111101001001100010100001011100110110101222222112212222211212222122111211211212111222212121211211121111121121121111111111111111111111111111", "positions_angstrom": [[7.232, 2.006, 10.726], [3.734, 5.626, 10.154], [8.081, 5.008, 11.673], [10.055, 2.446, 9.243], [4.059, 4.326, 6.293], [10.076, 6.903, 8.085], [3.43, 6.64, 11.435], [7.9, 4.01, 17.757], [9.13, 8.247, 6.206], [6.52, 6.773, 8.048], [8.006, 0.011, 6.138], [4.647, 9.217, 10.935], [5.602, 4.932, 6.227], [1.937, 6.441, 5.985], [1.62, 6.792, 9.776], [5.473, 0.71, 6.876], [4.694, 5.965, 13.999], [7.048, 4.171, 8.28], [8.147, 6.639, 12.005], [9.766, 10.467, 7.991], [10.074, 8.485, 11.552], [5.735, 8.18, 10.301], [3.376, 8.233, 11.012], [4.028, 1.46, 9.534], [5.177, 2.609, 9.371], [8.232, 7.866, 9.806], [3.003, 5.303, 5.447], [2.064, 6.485, 7.611], [0.591, 9.36, 12.483], [2.929, 10.367, 14.617], [1.35, 4.29, 9.38], [4.705, 6.658, 12.54], [3.913, 1.186, 6.72], [8.495, 8.161, 11.378], [6.629, 3.28, 9.693], [4.843, 9.889, 12.433], [7.694, 4.187, 13.064], [9.46, 9.825, 6.501], [6.834, 4.556, 10.706], [7.665, 1.368, 8.333], [1.809, 9.397, 6.243], [9.154, 0.402, 10.451], [6.841, 5.403, 7.225], [6.835, 9.361, 8.252], [10.132, 9.987, 13.629], [0.175, 3.567, 10.272], [6.793, 7.977, 9.107], [0.389, 10.054, 5.718], [3.007, 0.001, 6.01], [7.974, 0.71, 11.515], [3.948, 2.685, 6.001], [2.576, 5.323, 9.019], [1.074, 7.456, 8.446], [0.328, 6.162, 5.68], [9.141, 1.09, 9.008], [9.542, 6.713, 6.558], [6.784, 3.154, 15.342], [3.537, 4.511, 7.774], [4.618, 10.496, 9.937], [8.433, 1.339, 12.937], [9.475, 4.5, 10.935], [3.166, 1.264, 8.165], [1.465, 8.93, 7.806], [0.831, 2.779, 11.522], [2.229, 6.026, 12.319], [2.218, 7.992, 5.481], [1.366, 0.139, 11.806], [6.404, 3.446, 13.776], [8.254, 5.712, 6.445], [2.953, 1.91, 10.588], [6.946, 0.243, 7.382], [1.966, 1.667, 11.834], [9.135, 8.348, 23.855], [2.132, 1.85, 22.286], [7.381, 4.254, 24.282], [7.384, 0.44, 22.766], [9.13, 1.853, 22.283], [3.883, 0.44, 22.77], [1.999, 9.6, 16.145], [3.452, 0.711, 20.553], [2.132, 7.098, 22.27], [0.384, 9.492, 24.287], [7.68, 5.77, 20.661], [7.387, 9.497, 24.288], [9.134, 4.571, 22.467], [5.634, 8.349, 23.859], [5.632, 9.825, 22.477], [0.385, 5.686, 22.75], [9.222, 8.126, 16.328], [9.376, 6.579, 18.635], [3.88, 9.496, 24.292], [0.174, 5.946, 20.69], [9.139, 7.099, 22.267], [2.134, 3.104, 23.868], [5.633, 3.107, 23.863], [7.381, 1.811, 24.239], [9.274, 1.569, 20.063], [9.132, 3.105, 23.865], [9.135, 9.825, 22.471], [9.363, 2.897, 15.786], [0.184, 7.086, 17.058], [8.782, 4.696, 19.469], [3.885, 1.809, 24.243], [0.597, 0.717, 20.539], [5.216, 7.637, 20.19], [0.384, 0.439, 22.765], [5.837, 2.07, 20.063], [3.939, 4.861, 17.164], [0.383, 7.05, 24.225], [9.366, 7.674, 20.306], [0.384, 4.248, 24.283], [2.118, 4.324, 17.714], [2.109, 6.521, 18.009], [2.108, 2.332, 18.598], [5.634, 4.572, 22.462], [7.386, 7.056, 24.221], [5.629, 1.851, 22.283], [2.135, 4.569, 22.469], [2.06, 6.674, 20.11], [7.384, 5.689, 22.748], [7.633, 9.563, 11.816], [3.885, 4.253, 24.284], [5.409, 6.917, 18.316], [2.133, 8.347, 23.858], [6.012, 1.686, 18.04], [5.061, -0.265, 17.257], [0.379, 1.806, 24.24], [0.284, 0.28, 15.958], [3.975, 8.541, 16.557], [7.331, 0.558, 20.557], [5.635, 7.102, 22.269], [9.055, 9.6, 19.272], [-0.342, 3.287, 19.864], [7.109, 9.671, 17.552], [2.092, 4.532, 19.782], [4.214, 3.205, 20.356], [3.887, 7.055, 24.221], [5.754, 2.058, 13.256], [9.282, 9.918, 17.135], [2.133, 9.823, 22.474], [0.727, 9.036, 17.796], [3.957, 6.085, 20.682], [3.884, 5.688, 22.748], [2.095, 9.958, 19.587], [2.423, 2.715, 20.338], [7.205, 9.655, 19.351], [1.635, 8.372, 13.167], [5.553, 6.517, 15.322], [0.468, 5.514, 14.233], [8.23, 0.696, 15.742], [0.416, 2.377, 13.938], [5.16, 4.465, 13.809], [7.503, 3.061, 20.159], [7.627, 2.451, 16.856], [3.02, 1.86, 13.072], [8.87, 1.413, 18.11], [0.322, 4.958, 16.931], [1.41, 7.704, 15.547], [3.234, 6.167, 14.724], [5.388, 9.651, 19.365], [2.0, 3.356, 15.892], [0.777, 8.394, 20.298], [3.298, 8.395, 19.947], [0.415, 3.848, 15.158], [4.399, 0.692, 13.726], [7.261, 8.206, 20.352], [9.604, 1.113, 14.449], [5.244, 0.524, 15.474], [1.721, 6.759, 13.884], [4.383, 6.655, 16.807], [3.025, -0.034, 17.792]]}, "run_times": ["melt and quench of 2 cells with the learned potential PET-MAD, 64 runs (171 atoms): 3,231 to 6,951 s each on 4 vCPUs (AMD EPYC).", "r²SCAN relaxation, 127 runs (171 atoms): 97 to 907 s each on 16 vCPUs (AMD EPYC, Intel Xeon).", "HSE06 single point, 4 runs (171 atoms): 388 to 1,281 s each on 16 vCPUs (AMD EPYC, Intel Xeon)."]}